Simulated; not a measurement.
{"formula": "FePdAgAu", "space_group": "P4mm", "property": "Bader charges", "method": {"name": "r²SCAN, with Bader's analysis of the density", "program": "our DFT code", "known_error": "In our tests on over 100 crystals, our DFT code's and VASP's mean charges of an element differed by 0.01 e in the median, and by about 0.3 e at most, in perchlorates, where our DFT code's match a calculation with all the electrons."}, "notes": ["A Bader charge is not an oxidation state: in a salt it's usually smaller, and in an alloy it also counts how the atoms share the space.", "Our own script averages the atoms' charges, and gives any maximum of the density on a bond between two like atoms of a non-metal or metalloid to those atoms.", "Electrons between the atoms, as in an electride, count as an atom's unless the density has a maximum there.", "The values leave out spin–orbit coupling.", "The remaining notes are on the crystal's structure and ground state.", "r²SCAN puts the magnetic metals Cr, Fe and Co too low in energy beside many of their compounds, so one that has been made can seem unstable, most of all where that element is among its competing phases.", "r²SCAN can give a metal moments that are too large, or that the real one lacks, and can choose the wrong order."], "structure": {"cell": {"a": 2.824, "c": 7.806}, "sites": [["Fe", "1a", 0, 0, 0], ["Pd", "1b", 0.5, 0.5, 0.2182], ["Ag", "1a", 0, 0, 0.4812], ["Au", "1b", 0.5, 0.5, 0.759]], "relaxed_in": "r²SCAN", "starting_structure": "a calculated one from the Alexandria database"}, "values": {"mean_charges_e": {"Fe": 0.71, "Pd": -0.4, "Ag": 0.12, "Au": -0.43}, "mean_basin_volumes_Å3": {"Fe": 10.9, "Pd": 16.7, "Ag": 15.9, "Au": 18.8}}, "ground_state": {"method": "r²SCAN", "program": "our DFT code", "energy_above_hull_meV_per_atom": 60, "magnetic_order": "ferromagnetic"}, "run_times": {"this_property": ["Our DFT code, r²SCAN single point with Bader charges (4 atoms, 4,624 k-points, spin-polarised): 55 s on 16 vCPUs (AMD EPYC)."]}}